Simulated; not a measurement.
{"formula": "Sr4SbNTe", "space_group": "Cmcm", "property": "Seebeck coefficient against doping and temperature", "of": {"carriers": "holes"}, "method": {"name": "Boltzmann equation at a constant relaxation time, on r²SCAN's bands with spin–orbit coupling and without rVV10", "program": "The DFT code and BoltzTraP2 26.3.1", "known_error": "In our tests on 18 doped crystals with gaps under 1 eV in r²SCAN, it missed 76 measured coefficients by 24 μV/K in the median, and nine in ten by under 100. Our checks add no k-points between the lines that a note describes, so a value can occasionally be off by several times what they show, above all where many bands cross near an edge, as in a supercell."}, "notes": ["Each mass is that of one parabolic band with as many holes and the same conductivity or Seebeck coefficient. Those are of the holes alone, and count the undoped crystal's own among them.", "The values without an axis are for grains of all orientations side by side.", "While one sign of carrier conducts, the coefficient depends on how the relaxation time changes with energy, and not on its length. The second set of values has scattering in proportion to the density of states, which in doped crystals missed measurements by more, nearly always falling short, and sometimes had the wrong sign.", "Doping only moves the Fermi level in the static crystal's bands, which is crude at 10²¹ per cm³. Phonon drag and polarons are left out, and whether the crystal can be so doped or so heated isn't calculated.", "The remaining notes are on the crystal's structure and ground state.", "Without spin–orbit coupling, a narrow gap in r²SCAN+rVV10 of a compound of Sb, Te, Hg or Tl can be too wide as well as too narrow."], "caution": "Some of these results are doubtful; see the notes after them.", "values": {"net_doping_per_cm3": [1e+18, 1e+19, 1e+20, 1e+21], "seebeck_coefficient_microvolt_per_K": {"300 K": [459, 272, 123, 36], "600 K": [581, 389, 208, 75], "900 K": [195, 442, 264, 107]}, "seebeck_coefficient_with_scattering_by_density_of_states_microvolt_per_K": {"300 K": [359, 177, 58, 14], "600 K": [473, 291, 124, 34], "900 K": [-217, 316, 179, 53]}, "seebeck_coefficient_by_axis_microvolt_per_K": {"a": {"300 K": [467, 279, 128, 35], "600 K": [588, 396, 214, 74], "900 K": [211, 447, 268, 105]}, "b": {"300 K": [444, 254, 91, 29], "600 K": [534, 342, 157, 82], "900 K": [55, 392, 222, 122]}, "c": {"300 K": [457, 271, 128, 37], "600 K": [586, 394, 214, 76], "900 K": [213, 448, 269, 107]}}, "conductivity_over_relaxation_time_1e18_per_ohm_m_s": {"300 K": [0.05, 0.49, 4.4, 31], "600 K": [0.042, 0.42, 4.0, 30], "900 K": [0.078, 0.37, 3.5, 29]}, "conductivity_over_relaxation_time_by_axis_1e18_per_ohm_m_s": {"a": {"300 K": [0.061, 0.6, 5.7, 44], "600 K": [0.055, 0.55, 5.3, 42], "900 K": [0.1, 0.5, 4.8, 40]}, "b": {"300 K": [0.022, 0.22, 1.7, 3.9], "600 K": [0.015, 0.14, 1.2, 4.7], "900 K": [0.025, 0.1, 0.9, 5.2]}, "c": {"300 K": [0.066, 0.64, 5.8, 45], "600 K": [0.057, 0.56, 5.4, 43], "900 K": [0.11, 0.51, 4.9, 41]}}, "undoped_seebeck_coefficient_microvolt_per_K": {"300 K": -313, "600 K": -180, "900 K": -132}, "undoped_seebeck_coefficient_with_scattering_by_density_of_states_microvolt_per_K": {"300 K": -764, "600 K": -496, "900 K": -370}, "undoped_seebeck_coefficient_by_axis_microvolt_per_K": {"a": {"300 K": -347, "600 K": -172, "900 K": -117}, "b": {"300 K": -210, "600 K": -245, "900 K": -245}, "c": {"300 K": -312, "600 K": -169, "900 K": -115}}, "undoped_conductivity_over_relaxation_time_1e18_per_ohm_m_s": {"300 K": 1.6e-06, "600 K": 0.0043, "900 K": 0.079}, "undoped_conductivity_over_relaxation_time_by_axis_1e18_per_ohm_m_s": {"a": {"300 K": 2.1e-06, "600 K": 0.0056, "900 K": 0.1}, "b": {"300 K": 6.7e-07, "600 K": 0.0017, "900 K": 0.029}, "c": {"300 K": 2.2e-06, "600 K": 0.0057, "900 K": 0.1}}, "undoped_carriers_of_each_sign_per_cm3": {"300 K": 12000000000000.0, "600 K": 3.6e+16, "900 K": 7.2e+17}, "fermi_level_below_the_valence_band_top_eV": {"300 K": [-0.06, 0.0, 0.09, 0.3], "600 K": [-0.2, -0.08, 0.06, 0.29], "900 K": [-0.35, -0.19, 0.0, 0.27]}, "conductivity_mass_in_electron_masses": {"300 K": [0.57, 0.58, 0.64, 0.91], "600 K": [0.67, 0.67, 0.71, 0.94], "900 K": [0.76, 0.77, 0.79, 0.98]}, "seebeck_mass_in_electron_masses": {"300 K": [0.77, 0.81, 1.0, 1.2], "600 K": [1.0, 1.0, 1.1, 1.3], "900 K": [1.1, 1.1, 1.2, 1.3]}, "highest_power_factor_over_relaxation_time_1e10_W_per_m_K2_s": {"300 K": 7.0, "600 K": 20, "900 K": 35}, "doping_at_that_power_factor_per_cm3": {"300 K": 2e+20, "600 K": 3e+20, "900 K": 5e+20}, "seebeck_coefficient_at_that_power_factor_microvolt_per_K": {"300 K": 86, "600 K": 131, "900 K": 144}, "with_a_coefficient_of_at_least_100_microvolt_per_K": {"highest_power_factor_over_relaxation_time_1e10_W_per_m_K2_s": {"300 K": 7.0}, "doping_at_that_power_factor_per_cm3": {"300 K": 2e+20}, "seebeck_coefficient_at_that_power_factor_microvolt_per_K": {"300 K": 100}}, "gap_of_these_bands_eV": 0.69}, "structure": {"cell": {"a": 7.178, "b": 16.815, "c": 7.179}, "sites": [["Sr", "4c", 0, 0.0883, 0.25], ["Sr", "4c", 0, 0.4061, 0.25], ["Sr", "8d", 0.25, 0.25, 0], ["Sb", "4c", 0, 0.89, 0.25], ["N", "4c", 0, 0.253, 0.25], ["Te", "4c", 0, 0.6083, 0.25]], "relaxed_in": "r²SCAN+rVV10", "starting_structure": "a calculated one from the Alexandria database"}, "ground_state": {"method": "r²SCAN+rVV10", "program": "dft", "energy_above_hull_meV_per_atom": 26, "magnetic_order": "none"}, "notes_on_the_results": {"notes": ["The undoped crystal's own electrons and holes change the coefficient by 10 μV/K or more up to 10¹⁹ per cm³ at 900 K, and the second set's often at heavier doping and lower temperature too. Those values hang on the gap, and on giving electrons and holes the same relaxation time. r²SCAN usually makes a gap too narrow. HSE06 gives these bands a gap of 1.09 eV.", "The bands have a gap of 0.69 eV, against a gap of 0.73 eV without spin–orbit coupling.", "Within 0.3 eV of their top, the valence bands have maxima at Γ (one valley) and at Γ (one valley, 0.04 eV lower).", "The sums count the calculated bands' states within 1.2 eV of the band edges, with BoltzTraP2's limit on the Fermi function's argument (fd._FD_XMAX) set to 60. For the second set, our script finds the mean squared velocity at each energy in bins of 0.005 meV, on up to eight randomly shifted k-meshes.", "BoltzTraP2 interpolated the bands from 235 k-points that symmetry leaves distinct, and misses further points near the edges by about 1 meV. The crystal's lattice planes lie up to 8.4 Å apart, so each k-point near a band edge was put on a line of 16 across the zone, at right angles to those planes. As a check, the sums were repeated with lines of half as many, and with a Fourier series that is smoother from one line to the next, each time with other random shifts. That changes the given tables of Seebeck coefficients and conductivities by 3% or less, with a coefficient's size taken as at least 86 μV/K and at most 500.", "The undoped values hang on the gap, and the coefficient above all on the assumption that electrons and holes have the same relaxation time. At 300 and 600 K they hold only for a perfect crystal, since a real one's defects can outnumber so few carriers.", "The highest power factor is sought among the dopings of 10¹⁷ to 10²¹ per cm³ that give the coefficient the carriers' own sign, and leave the Fermi level within 0.5 eV of the gap. At 300 K its coefficient is under 100 μV/K in size, so the carriers' own conduction of heat would leave a poor thermoelectric."]}, "run_times": {"this_property": ["r²SCAN single point, 2 runs (14 atoms): 13 s (24 k-points) and 33 s (120 k-points) on 4 vCPUs (AMD EPYC).", "r²SCAN single point with band energies (14 atoms, 75 k-points, bands at 62 k-points): 14 s on 16 vCPUs (AMD EPYC).", "r²SCAN single point with band energies (14 atoms, 75 k-points, bands at 8 k-points): 19 s on 4 vCPUs (AMD EPYC).", "r²SCAN+SOC single point with band energies, 3 runs (14 atoms, 48 k-points): from 22 s (bands at 27 k-points) to 85 s (bands at 68 k-points) on 16 vCPUs, summing to 2.8 min.", "r²SCAN+SOC single point with band energies (14 atoms, 48 k-points, bands at 125 k-points): 4.7 min on 16 vCPUs (Intel Xeon).", "BoltzTraP2, band interpolation and Boltzmann transport, 3 runs (14 atoms, 11 bands): from 10 s to 14 s (both of those: 235 irreducible k-points) on 4 vCPUs (AMD EPYC), summing to 37 s.", "BoltzTraP2, band interpolation and search for valleys (14 atoms, 11 bands, 116 irreducible k-points): 2 s on 4 vCPUs (AMD EPYC).", "Together these used 2.2 vCPU-hours."]}}